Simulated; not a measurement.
{"formula": "HgOsBr6", "space_group": "C2/c", "property": "orbital make-up of the electronic states", "method": {"name": "r²SCAN+rVV10, with Löwdin's projections of the states", "program": "our DFT code", "known_error": "In our tests on 61 crystals, our DFT code and VASP agreed within 0.05 eV on a centre and 1 point on a share nine times in ten, but another choice of orbitals often changes a share by 10 to 60% of itself, and typically moves a centre by 0.1 eV, or by 0.3 for an early metal's d and 0.7 for a metal's p."}, "notes": ["Our DFT code projects the states on free atoms' orbitals, made orthogonal by Löwdin's method, and our own script averages over energy, so counts and shares are approximate.", "A shell's centre is the mean energy of the middle 80% of its filled states, over all its element's atoms, and its marks are the means around their 10% and 90% points. Its count includes its share of the bonds, so a formally empty shell has one too.", "Energies are from the valence-band top, and states are counted down to −12 eV, or −17 for Hg 5d and Br 4p. A shell may have gaps between its marks, so its centre is a mean and needn't be a level. Weight in a distant band can pull a mark far out, and the centre too.", "The shares of the highest filled and the lowest empty state are means over any states that are degenerate with them. Those within 0.3 eV can differ, since a flatter band nearby can outweigh that state.", "The rest of the states lies in shells that aren't named, such as most elements' outer s, or in no orbital, as between the atoms. Most metals' empty p shells aren't projected on, so their neighbours' counts and shares take in part of that weight.", "These states are calculated without spin–orbit coupling, which would split Br 4p, Hg 5d and Os 5d.", "The remaining notes are on the crystal's structure and ground state.", "Without a U, the gap in r²SCAN+rVV10 of a compound with moments on an open d shell can be several times too narrow.", "With spin–orbit coupling a gap in r²SCAN+rVV10 is usually too narrow, so it needn't be nearer the real one than the gap without.", "The magnetic orders were compared without spin–orbit coupling, which is strong on Os, and can change which is lowest.", "r²SCAN+rVV10 can choose the wrong magnetic order, or give one to a crystal that really has none."], "caution": "The crystal's structure or ground state is in some doubt; see the notes after the results.", "structure": {"cell": {"a": 8.104, "b": 10.446, "c": 11.683, "beta": 100.17}, "sites": [["Hg", "4e", 0, 0.223, 0.25], ["Os", "4c", 0.25, 0.25, 0], ["Br", "8f", 0.0289, 0.3291, 0.464], ["Br", "8f", 0.1136, 0.0672, 0.8972], ["Br", "8f", 0.2189, 0.3713, 0.8126]], "relaxed_in": "r²SCAN+rVV10", "starting_structure": "a calculated one from the Alexandria database"}, "values": {"filled_shells": {"Hg 5d": {"electrons_per_atom": 10.0, "centre_eV": -6.18, "lower_mark_eV": -6.4, "upper_mark_eV": -4.7}, "Os 5d": {"electrons_per_atom": 6.3, "centre_eV": -2.79, "lower_mark_eV": -4.6, "upper_mark_eV": -0.2}, "Br 4p": {"electrons_per_atom": 5.3, "centre_eV": -2.4, "lower_mark_eV": -4.8, "upper_mark_eV": -0.7}}, "shares_within_0.3_eV_of_the_valence_band_top_percent": {"Br 4p": 52, "Os 5d": 45, "the rest": 3}, "shares_within_0.3_eV_of_the_conduction_band_bottom_percent": {"Os 5d": 62, "Br 4p": 36, "the rest": 2}, "shares_of_the_highest_filled_state_percent": {"Os 5d": 61, "Br 4p": 35, "Hg 5d": 1, "the rest": 3}, "shares_of_the_lowest_empty_state_percent": {"Os 5d": 63, "Br 4p": 35, "the rest": 3}}, "ground_state": {"method": "r²SCAN+rVV10", "program": "our DFT code", "energy_above_hull_meV_per_atom": 26, "magnetic_order": "antiferromagnetic"}, "notes_on_the_results": {"notes": ["The remaining notes are on the crystal's structure and ground state.", "The ground state's band edges weren't searched for again with spin–orbit coupling, so its gap with that may be too wide.", "By the formula's charges, its Os has four 5d electrons, and in an octahedron spin–orbit coupling usually leaves such an ion with no moment (J = 0). So the real crystal may well have no moments on Os, and no order of them. In our tests K₂OsBr₆ and Ba₂YIrO₆ kept their moments even with the coupling, though both are really non-magnetic (Warzanowski et al., doi:10.1103/PhysRevB.108.125120, 2023; and Hammerath et al., arXiv:1707.06027, 2017)."]}, "run_times": {"this_property": ["Our DFT code, r²SCAN+rVV10 single point with density of states (32 atoms, 36 k-points, 210-point k-mesh for the density of states, spin-polarised): 2.3 min on 16 vCPUs (AMD EPYC)."]}}